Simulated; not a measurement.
{"formula": "La2Ti2O7", "space_group": "P2_1", "property": "point defect", "of": {"defect": "interstitial O"}, "method": {"name": "r²SCAN supercell at one k-point, searched from several starting structures in PBEsol, relaxed in VASP, given its energies by single points in our DFT code, corrected for its size, and set against HSE06's band edges, with VASP's changes of energy in a larger supercell of 176 atoms", "program": "VASP 6.6.1 for the supercells' structures, with our DFT code for their energies, our DFT code for the band edges and the permittivity, and pydefect 0.10.1 for the correction", "known_error": "This sort of defect wasn't checked systematically, but donors' levels deeper than 0.1 eV were 0.4 eV from measured ones on average, and anion vacancies' 0.6 eV; formation energies were 0.5 eV off for Schottky and Frenkel pairs, nearly all in halides, and a like calculation of neutral oxygen vacancies was 0.8 eV off; those tests had no larger supercell. All those tests but the oxygen vacancies' had VASP's energies for the supercells, and not our DFT code's. The cells weren't relaxed again in our DFT code, which would usually change the energies only slightly."}, "notes": ["Charges from +4 to −2 were calculated, in a supercell of 88 atoms whose images lie 9.6 Å apart. There, at one mean-value k-point, away from Γ, VASP relaxed 140 defect structures with PBEsol, and then, with r²SCAN, the best at each charge that the defect held. A relaxation stops, often at its first step in the second functional, once it is predicted to gain under 4 meV more in the first or 8 meV in the second, and that gain is counted. One that runs out of steps may have up to 50 meV left. The size correction (after Kumagai and Oba) uses a static permittivity of 39 to 93 by axis.", "Each charge's spin was chosen at a k-point that splits degenerate levels, and in PBEsol unless another came close there, so a higher one may be the true one. Only its likeliest places were calculated, so a lower one may have been missed. Only the nearest neighbours are listed, so longer bonds may be left out. In such a compound of Ti, HSE06's gap may be too wide as well as too narrow, and the levels' depths err with it. The edges' error also passes into the formation energies of charged states, and of those with a shallow or localised carrier.", "The remaining notes are on the crystal's structure and ground state.", "In a wide-gap oxide of Ti, V, Nb, Ta, Mo or W, the gap in r²SCAN is typically 0 to 15% below the measured edge of absorption, by our tests."], "caution": "Some of these results are doubtful; see the notes after them.", "structure": {"cell": {"a": 7.784, "b": 5.564, "c": 13.078, "beta": 98.57}, "sites": [["La", "2a", 0.1474, 0, 0.0819], ["La", "2a", 0.2267, 0.5906, 0.4026], ["La", "2a", 0.2792, 0.0963, 0.6148], ["La", "2a", 0.3505, 0.5429, 0.8894], ["Ti", "2a", 0.0318, 0.5845, 0.6193], ["Ti", "2a", 0.0775, 0.0533, 0.8225], ["Ti", "2a", 0.4168, 0.5491, 0.1741], ["Ti", "2a", 0.4726, 0.0858, 0.379], ["O", "2a", 0.0334, 0.3308, 0.5178], ["O", "2a", 0.0297, 0.8959, 0.686], ["O", "2a", 0.0864, 0.7929, 0.9076], ["O", "2a", 0.1033, 0.3861, 0.7266], ["O", "2a", 0.1216, 0.2734, 0.9303], ["O", "2a", 0.1741, 0.6319, 0.1952], ["O", "2a", 0.2233, 0.0508, 0.3924], ["O", "2a", 0.2733, 0.6612, 0.5932], ["O", "2a", 0.3274, 0.0217, 0.8084], ["O", "2a", 0.3834, 0.2782, 0.1028], ["O", "2a", 0.4033, 0.7633, 0.0611], ["O", "2a", 0.4381, 0.4001, 0.3154], ["O", "2a", 0.476, 0.3302, 0.5197], ["O", "2a", 0.4897, 0.8919, 0.2704]], "relaxed_in": "r²SCAN", "starting_structure": "a measured one from the Crystallography Open Database"}, "values": {"host_band_gap_eV": 4.48, "stable_charges": null, "transition_levels": [{"charges": "+3/+2", "above_valence_band_eV": null, "below_conduction_band_eV": null}, {"charges": "+2/0", "above_valence_band_eV": null, "below_conduction_band_eV": null}, {"charges": "0/-2", "above_valence_band_eV": 2.54, "below_conduction_band_eV": 1.95}], "formation_energy_with_fermi_level_at_valence_band_top_eV": {"+3": -1.4, "+2": null, "+1": 0.83, "0": 1.81, "-1": 5.08, "-2": 6.89}, "formation_energy_with_fermi_level_in_mid_gap_eV": 1.81, "growth_for_these_energies": {"favours_the_defect": "most", "chemical_potentials_from_elements_at_0_K_eV": {"O": -1.1}, "in_equilibrium_with": ["O₂ gas at 1000 K and 1 bar"]}, "opposite_growth": {"chemical_potentials_from_elements_at_0_K_eV": {"O": -4.47}, "in_equilibrium_with": ["solid La₅Ti₅O₁₇"], "adds_to_formation_energy_eV": 3.37}, "unpaired_electrons": {"+3": 1, "+2": 0, "0": 0, "-2": 0}}, "ground_state": {"method": "r²SCAN", "program": "our DFT code", "energy_above_hull_meV_per_atom": 0, "magnetic_order": "none"}, "notes_on_the_results": {"notes": ["Aligned by the mean electrostatic potential, HSE06's valence-band top lies 0.69 eV below r²SCAN's, and its conduction-band bottom 0.50 eV above r²SCAN's, whose gap is 3.30 eV with the supercell's settings. Unless it is said below, a deep level stays put while those edges move, so its depth changes by that edge's shift.", "The formation energies and levels are from single points in our DFT code with r²SCAN, at the same k-point, on the structures that VASP relaxed: the perfect cell's and the defect's at charges of +4, +3, +2, +1, 0, −1 and −2. The elements' energies are our DFT code's too, as the chemical potentials are. The structures, the spins, the orbitals that decide which states count, the changes in the larger supercell and the relaxation that follows a capture are VASP's. So are r²SCAN's own gap and band edges above.", "With r²SCAN, VASP also relaxed the states that are stable or nearly so in a larger supercell, of 176 atoms whose images lie 13.6 Å apart, and corrected them likewise. That changed their energies by +0.34 eV at +4, +0.22 eV at +3, +0.13 eV at +2, +0.06 eV at +1, +0.01 eV at 0, +0.16 eV at −1 and +0.12 eV at −2. The results include those changes, while the structures, the relaxation that follows a capture and any other state's energy are the first cell's. Counting from the valence-band top, the first cell alone gave (+4/+3) at 0.35 eV; (+3/0) at 1.14 eV; (0/−2) at 2.48 eV. Not all of that is settled. A still larger cell might move (+4/+3) by up to as much again, either way.", "The level (0/−2) takes more than one electron at once (negative U), and there the charge −1 lies 0.74 eV higher.", "At a charge of −2, it has 2 Ti at 1.99 Å, 1 O at 2.26 Å and 2 La at 2.52 to 2.68 Å, and 2 O atoms have moved 0.9 Å away from it. At a charge of 0, it has 1 O at 1.46 Å, and one O atom has moved 0.9 Å away from it. At a charge of +3, with one unpaired electron and 84% of the atoms' spin on two O, it has 1 O at 1.34 Å, and one O atom has moved 1.1 Å away from it. At a charge of +4, it has 1 O at 1.34 Å, and one O atom has moved 1.2 Å away from it.", "From its element at 0 K, whatever else that would form, it costs 1.10 eV less.", "The following capture's numbers are only for information, and aren't settled, since the energy of one of its two charges isn't. At a charge of +3 the defect can capture an electron from the conduction-band bottom, which frees 3.14 eV. The atoms then move, by 4.1 amu^½ Å in mass-weighted distance, and give 1.35 eV to phonons, so the emission peaks at 1.80 eV. Of that relaxation, 0.28 eV is the correction for the cell's size, mostly for the ions' polarisation beyond it. The motion and its forces are only those within the cell. By the forces that set off that motion, the phonons' mean energy is 79 meV, and so the Huang–Rhys factor is 17. That makes the band 0.77 eV wide at half its height in the cold, and 0.80 eV at 300 K. The two states' parabolas cross 0.60 eV up, which is the classical barrier to capture without light. Any error in HSE06's gap passes into these energies. This capture is at the level (+3/+2), 1.34 eV above the valence-band top and 3.14 eV below the conduction-band bottom. That isn't among the levels above, since the state at a charge of +2 misses being stable by 0.27 eV where it comes nearest. In that state, it has 1 O at 1.47 Å, and one O atom has moved 1.1 Å away from it.", "At a charge of +4, +2 and −2 at least one starting structure didn't settle, or rearranged the whole cell, and is left out.", "At a charge of +4, but for the move of the valence-band top to HSE06's, holes are bound hardly more deeply than in the perfect crystal, if at all, and may lie on the host. So that charge isn't counted. The closed shell at a charge of +2 came out unstable beside a stable open one, from whose structure it wasn't started. So a lower form or spin of it may have been missed, and its energy and levels aren't settled. Whether a charge more positive than +3 is stable isn't known, since that turns on an energy that this method can't give.", "These numbers aren't settled, and are only for information. The charges that came out stable are +4, +3, 0 and −2. With the Fermi level at the valence-band top, the formation energy came out at −1.64 eV at a charge of +4 and −0.06 eV at +2. Counted from the valence-band top, the runs put the level (+4/+3) at 0.23 eV and the level (+3/0) at 1.07 eV.", "O₂ is taken as no richer than at 1000 K and 1 bar, and all else is at 0 K. With the Fermi level less than 0.47 eV above the valence-band top, or less than 1.04 eV below the conduction-band bottom, its energy is below zero, so it would form until it had pushed the Fermi level back."]}, "run_times": {"this_property": ["Our DFT code, r²SCAN single point, 9 runs: from 24 s (88 atoms, 1 k-point) to 3.8 min (89 atoms, 1 k-point, spin-polarised, charged cell) on 4 vCPUs (Intel Xeon), summing to 10 min.", "Our DFT code, HSE06 single point with band energies (44 atoms, 12 k-points, bands at 7 k-points): 14 min on 16 vCPUs (AMD EPYC).", "Our DFT code, r²SCAN single point with band energies (44 atoms, 36 k-points, bands at 4 k-points): 53 s on 4 vCPUs (AMD EPYC 9R45).", "Our DFT code, r²SCAN DFPT Γ-point phonons, permittivity and Born charges with their ground state (44 atoms, 18 k-points, further k-points of its own for the field's response): 3.8 min on 16 vCPUs (AMD EPYC).", "Our DFT code, r²SCAN DFPT Γ-point phonons with their ground state (44 atoms, 72 k-points): 27 min on 16 vCPUs (AMD EPYC).", "pydefect, finite-size charge corrections, 118 runs: 2 to 4 s each on 4 vCPUs, summing to 4.9 min.", "Its runs, timed or not, include those on the perfect crystal, and any on an element, but not those behind its hull of competing phases."]}}